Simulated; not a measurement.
{"formula": "BiVO4", "space_group": "C2/c", "property": "spin–orbit splittings at the band edges", "method": {"name": "r²SCAN with spin–orbit coupling", "program": "dft", "known_error": "In our tests on 11 semiconductors with no atom heavier than tellurium, r²SCAN's split-off energies were typically 5% under the measured ones (in Carrier and Wei, arXiv:cond-mat/0403409), while its gaps are usually too narrow, and its spin splittings have had only one test against measurement (Sakano et al., arXiv:1205.3005)."}, "notes": ["The bands, and so the gap, were made self-consistent with spin–orbit coupling, with no atom moved.", "The crystal has an inversion, which with time reversal keeps every level twofold, so no band's spins are split.", "Coordinates of k are in the reciprocal axes of the conventional cell.", "The remaining notes are on the crystal's structure and ground state.", "A crystal with this formula and space group has been made, but this one began from another, predicted structure, and needn't have the same arrangement of atoms.", "With spin–orbit coupling a gap in r²SCAN is usually too narrow, so it needn't be nearer the real one than the gap without."], "structure": {"cell": {"a": 5.708, "b": 11.571, "c": 5.821, "beta": 108.6}, "sites": [["Bi", "4e", 0, 0.1027, 0.25], ["V", "4e", 0, 0.3871, 0.25], ["O", "8f", 0.0102, 0.3018, 0.4808], ["O", "8f", 0.2235, 0.0297, 0.6402]], "relaxed_in": "r²SCAN", "starting_structure": "a calculated one from the Materials Project"}, "values": {"r²SCAN_gap_without_the_coupling_eV": 3.57, "r²SCAN_gap_with_the_coupling_eV": 3.23, "valence_top_at": "near k = (0.5, 0, 0.13)", "conduction_bottom_at": "near k = (0.58, 0, −0.04)", "valence_spin_splitting_meV": 0, "valence_spin_splitting_coefficient_α_eV_Å": 0, "conduction_spin_splitting_meV": 0, "conduction_spin_splitting_coefficient_α_eV_Å": 0}, "ground_state": {"method": "r²SCAN", "program": "dft", "energy_above_hull_meV_per_atom": 76, "magnetic_order": "none"}, "notes_on_the_results": {"notes": ["Without the coupling, neither edge is a threefold level that lies clear of the other bands, so no split-off energy is given.", "The remaining notes are on the crystal's structure and ground state.", "The crystal lies 76 meV per atom above another structure of this formula, one from the Materials Project in space group I4_1/a.", "Without spin–orbit coupling, a wide gap in r²SCAN of an oxide of Bi is typically within about 10% of the measured edge of absorption."]}, "run_times": {"this_property": ["r²SCAN+SOC single point with band energies (12 atoms, 48 k-points, with a search for the band edges over many further k-points): 13 s on 16 vCPUs (AMD EPYC)."]}}